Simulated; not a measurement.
{"material": "amorphous La₂Si₂O₇", "defect": "interstitial O", "method": "These results are calculated by density functional theory, in the hybrid HSE06 unless a key names another functional. The film is modelled by 6 periodic cells, with no surface, which were chosen from 8 for a low energy, a wide gap and few dangling bonds. First the learned potential PET-MAD-S 1.6 quenched them from the melt at about 70 K/ps, with springs to keep hot anions from pairing. r²SCAN then aged each by keeping whichever of over 100 local disturbances lowered it, and r²SCAN+rVV10 relaxed it to zero stress. Plain r²SCAN then relaxed its atoms once more. Each site is a random hollow of a cell. The film only relaxes about the defect, and isn't melted or annealed with it. The search can move the defect by a bond or more, and to another place at each charge. Our plane-wave PAW DFT code relaxed each charge at fixed volume and spin, first in r²SCAN (500 eV) from distorted starts and from the neighbouring charges' structures, and then in HSE06 (450 eV) from the best of those, at Γ. Spin–orbit coupling and zero-point motion are left out. Charged cells have Kumagai and Oba's correction, and vertical levels that of Gake et al., both in our own code, with the film's dielectric constants from perturbation theory in r²SCAN, at Γ in one to three of its cells.", "known_error": "In our tests, mostly on vacancies, H and main-group guests in oxides and nitrides, a site's thermodynamic level in HSE06 moved by 0.05 eV in VASP at the same structures (root mean square), by 0.2 in a cell four times as large, and by 0.2 with 60% more starts, which moved a mean of six sites by 0.1. Most hardly moved, and a few by 1 eV or more. Those starts moved HSE06's vertical levels by 0.4 eV, and formation energies in both HSE06 and r²SCAN by 0.2, apart from two sites in Si₃N₄. Where we compared them, HSE06's gaps of such cells lay from about 1.5 eV under measured ones (SiO₂ and AlN) to about 1 over (Nb₂O₅), so whether a level near an edge is in a real film's gap isn't settled.", "check_against_measurements": "In HSE06, eleven vertical levels in amorphous oxides were 0.9 eV from measured absorption, photoemission and detrapping energies (root mean square), which misses our bar of 0.6, though an absorption also has the attraction that these leave out. The error in a change was 1.2 eV, against 2.1 for predicting none. HSE06's thermodynamic levels in two silicate glasses failed against redox potentials in melts: under 80% of pairs were in order, and changes were worse than predicting none. A melt compensates each charge and these cells don't, and the errors follow the defect's charge, by about 1 eV for each unit.", "definitions": "A level is the Fermi level at which two relaxed charges are equal in energy, whatever barrier lies between them. A vertical level keeps the atoms of its first charge, and has no attraction between electron and hole. Each method's edges are its own highest filled and lowest empty levels of the same cell with nothing added. They can be tail states, and they and the film's own traps can lie on the miscoordinated atoms that a fast quench leaves. U is the level at which a charge gains an electron less that at which it loses one. It is given only at sites where every carrier is on or beside the defect, so its mean needn't be the difference of the mean levels. A carrier counts as spread if under about half of it lies in a sphere of 15 atoms' volume. So small a cell can't hold a shallow, hydrogen-like state. A state with no unpaired electron is spin-restricted. Each method has its own state of each charge, which is the lowest that it found, except that one with a spread carrier has to be 0.7 eV lower to count, and one with a carrier trapped elsewhere 0.5 eV. Charges that weren't tried can be lower, as the film itself can trap further carriers. A bond is any contact within 0.45 Å of the covalent radii's sum that no third atom bridges at over 80°. Formation energies have the Fermi level at the method's own valence edge, and exchange atoms with O₂ molecules. They leave out what the glass itself gained, where undoing the defect shows a gain. An atom's spin or share is that in its Voronoi cell.", "charges_tried": ["+1", "0", "−1", "−2"], "site": "4 of 6", "place_angstrom": [9.84, 12.0, 3.16], "the_host_cells_atoms_by_number_of_bonds_in_r2scan": {"La": {"7": 9, "8": 11}, "O": {"2": 6, "3": 37, "4": 27}, "Si": {"4": 20}}, "structure_before_relaxing_made_from_the_r2scan_host": {"lattice_angstrom": [[11.594, 0.433, 0.045], [0.423, 11.785, 0.27], [0.039, 0.266, 11.547]], "positions_angstrom": {"La1": [11.69, 1.93, 10.13], "La2": [5.4, 6.69, 3.81], "La3": [5.54, 3.78, 9.03], "La4": [1.68, 7.11, 2.46], "La5": [2.42, 5.55, 10.55], "La6": [10.77, 10.12, 4.49], "La7": [8.14, 5.8, 6.64], "La8": [7.86, 1.91, 0.59], "La9": [6.94, 9.87, 1.71], "La10": [2.31, 8.51, 5.87], "La11": [8.22, 9.17, 9.61], "La12": [11.23, 7.42, 8.13], "La13": [4.3, 11.31, -0.35], "La14": [8.88, 5.69, 10.52], "La15": [5.72, 9.76, 6.34], "La16": [11.24, 1.86, 6.17], "La17": [9.52, 6.13, 2.95], "La18": [7.69, 0.69, 6.08], "La19": [2.5, 3.75, 3.77], "La20": [3.79, 1.37, 6.9], "O21": [11.83, 5.57, 4.06], "O22": [1.17, 5.06, 8.59], "O23": [5.04, 6.18, 0.65], "O24": [7.42, 1.89, 9.53], "O25": [5.51, 12.78, 9.32], "O26": [6.96, 2.61, 4.5], "O27": [6.04, 2.8, 6.89], "O28": [5.96, 5.86, 8.06], "O29": [0.39, 9.15, 11.38], "O30": [3.55, 8.46, 3.29], "O31": [6.94, 7.68, 5.48], "O32": [5.33, 1.5, 0.43], "O33": [8.02, 8.3, 3.1], "O34": [1.81, 0.94, 11.66], "O35": [9.4, 1.95, 4.73], "O36": [0.67, 3.67, 10.91], "O37": [2.05, 1.39, 5.09], "O38": [5.17, 3.83, 1.8], "O39": [0.91, 8.43, 4.11], "O40": [6.08, 4.99, 5.26], "O41": [8.93, 7.01, 8.53], "O42": [1.37, 4.0, 6.07], "O43": [10.89, 7.77, 1.8], "O44": [10.59, 5.49, 6.58], "O45": [0.71, 11.15, 8.43], "O46": [10.34, 11.55, 6.72], "O47": [8.82, 4.54, 4.57], "O48": [3.11, 2.29, 1.72], "O49": [8.54, 3.02, 2.39], "O50": [0.53, 2.5, 1.81], "O51": [6.31, 8.57, 8.31], "O52": [4.29, 7.69, 7.0], "O53": [1.46, 4.9, 1.29], "O54": [5.73, 9.53, 3.85], "O55": [9.49, 2.04, 7.83], "O56": [4.49, 10.74, 1.95], "O57": [4.0, 3.8, 10.99], "O58": [3.32, 5.77, 3.69], "O59": [3.26, 3.56, 8.01], "O60": [9.45, 9.68, 0.51], "O61": [6.91, 4.52, 11.41], "O62": [11.02, 10.83, 2.35], "O63": [8.01, 4.22, 8.55], "O64": [0.96, 11.17, 5.2], "O65": [8.16, 10.04, 5.28], "O66": [7.0, 11.34, 10.95], "O67": [2.44, 0.51, 9.03], "O68": [9.53, 3.19, 10.31], "O69": [7.12, 7.39, 10.9], "O70": [3.52, 10.73, 4.56], "O71": [10.12, 7.74, 10.82], "O72": [5.87, 11.94, 6.24], "O73": [5.31, 8.88, 0.04], "O74": [7.66, 11.35, 8.43], "O75": [1.63, 0.33, 2.7], "O76": [1.45, 7.59, 9.46], "O77": [4.32, 2.97, 4.97], "O78": [2.56, 7.76, 11.76], "O79": [3.18, 10.48, 7.41], "O80": [0.26, 9.03, 6.87], "O81": [9.88, 0.77, 11.46], "O82": [1.09, 6.57, 6.18], "O83": [2.54, 9.91, 10.04], "O84": [10.27, 9.83, 8.85], "O85": [8.49, 11.58, 1.96], "O86": [7.05, 5.7, 2.22], "O87": [4.61, 7.21, 9.77], "O88": [10.37, 4.9, 1.03], "O89": [0.79, 2.45, 7.99], "O90": [9.53, 7.72, 5.08], "Si91": [0.27, 3.86, 0.87], "Si92": [10.62, 8.49, 0.39], "Si93": [7.01, 12.23, 9.6], "Si94": [9.93, 11.14, 1.26], "Si95": [1.67, 3.8, 7.73], "Si96": [8.14, 8.49, 4.73], "Si97": [11.13, 10.62, 7.77], "Si98": [1.75, 8.6, 10.66], "Si99": [2.35, 10.9, 8.71], "Si100": [4.25, 9.9, 3.3], "Si101": [8.48, 3.08, 3.99], "Si102": [5.8, 3.42, 5.39], "Si103": [5.27, 7.3, 8.23], "Si104": [6.13, 5.0, 1.11], "Si105": [5.52, 7.63, 11.11], "Si106": [1.83, 0.02, 4.26], "Si107": [8.7, 2.83, 8.96], "Si108": [11.91, 5.7, 5.68], "Si109": [1.73, 1.4, 1.53], "Si110": [4.41, 2.76, 0.8], "O111": [9.84, 12.0, 3.16]}}, "gap_in_hse06_ev": 5.71, "gap_in_r2scan_ev": 4.49, "levels": [{"charges": "+1/0", "above_valence_edge_in_hse06_ev": 1.51, "below_conduction_edge_in_hse06_ev": 4.2, "above_valence_edge_in_r2scan_ev": 0.66}, {"charges": "0/−1", "above_valence_edge_in_hse06_ev": 2.68, "below_conduction_edge_in_hse06_ev": 3.03, "above_valence_edge_in_r2scan_ev": 1.71}, {"charges": "−1/−2", "above_valence_edge_in_hse06_ev": 1.86, "below_conduction_edge_in_hse06_ev": 3.85, "above_valence_edge_in_r2scan_ev": 1.1}, {"charges": "0/−2", "above_valence_edge_in_hse06_ev": 2.27, "below_conduction_edge_in_hse06_ev": 3.44, "above_valence_edge_in_r2scan_ev": 1.41}], "vertical_levels": [{"from_charge": "+1", "to_charge": "0", "above_valence_edge_in_hse06_ev": 3.43, "below_conduction_edge_in_hse06_ev": 2.28}, {"from_charge": "−1", "to_charge": "−2", "above_valence_edge_in_hse06_ev": 3.71, "below_conduction_edge_in_hse06_ev": 2.01}, {"from_charge": "−2", "to_charge": "−1", "above_valence_edge_in_hse06_ev": 0.15, "below_conduction_edge_in_hse06_ev": 5.56}], "u_by_charge_in_hse06_ev": {"0": 1.17, "−1": -0.82}, "states_in_hse06": [{"charge": "+1", "unpaired_electrons": 1, "carriers": "on or beside the defect", "lowest_of_the_charges_tried_at_fermi_levels": "below 1.51 eV", "formation_energy_in_hse06_ev": -0.88, "formation_energy_in_r2scan_ev": -0.28, "correction_included_in_hse06_ev": 0.15, "bonds_of_the_added_O": "Si at 1.57, La at 2.25 Å", "O_atoms_that_moved_over_1.2_angstrom_and_may_have_moved_the_defect": 3, "new_bonds_between_anions": ["O60–O69 at 1.31 Å"], "atoms_with_most_spin": [{"atom": "O60", "spin": 0.54, "from_the_added_atom_angstrom": 4.8, "bonds": "O at 1.31, La at 2.63, La at 3.05 Å"}, {"atom": "O69", "spin": 0.4, "from_the_added_atom_angstrom": 5.9, "bonds": "O at 1.31, La at 2.49, La at 2.51 Å"}], "unpaired_electrons_tried_in_either_method": [1, 3], "starts": {"HSE06": 1, "r²SCAN": 32}, "largest_force_ev_per_angstrom": 0.027, "relaxed_positions_of_atoms_that_moved_over_0.15_angstrom": {"La5": [2.27, 5.22, 10.36], "La14": [9.14, 5.55, 10.49], "O22": [0.81, 4.92, 8.59], "O27": [5.92, 2.85, 6.99], "O29": [0.68, 8.86, 11.61], "O33": [8.11, 8.41, 3.19], "O49": [8.39, 2.96, 2.42], "O53": [1.42, 4.98, 1.13], "O55": [9.37, 2.0, 7.71], "O59": [3.05, 3.66, 8.15], "O60": [7.93, 7.57, 0.67], "O61": [7.04, 4.63, 11.44], "O62": [9.67, 9.65, 0.35], "O69": [7.52, 7.34, 11.1], "O71": [10.37, 7.63, 10.74], "O76": [1.52, 7.4, 9.54], "O78": [3.02, 7.86, 11.64], "O85": [8.55, 11.48, 1.85], "O86": [6.94, 5.77, 2.31], "O87": [4.45, 7.23, 9.67], "O90": [9.55, 7.84, 5.19], "Si92": [10.73, 8.37, 0.37], "Si95": [1.48, 3.74, 7.71], "Si98": [1.89, 8.5, 10.61], "Si105": [4.64, 7.75, 11.22], "O111": [11.07, 10.77, 2.34]}}, {"charge": "0", "unpaired_electrons": 0, "carriers": "on or beside the defect", "lowest_of_the_charges_tried_at_fermi_levels": "above 1.51 eV and below 2.27 eV", "formation_energy_in_hse06_ev": 0.63, "formation_energy_in_r2scan_ev": 0.37, "bonds_of_the_added_O": "Si at 1.58, La at 2.24 Å", "O_atoms_that_moved_over_1.2_angstrom_and_may_have_moved_the_defect": 3, "new_bonds_between_anions": ["O60–O69 at 1.45 Å"], "other_minima": [{"uncorrected_energy_over_this_in_hse06_ev": 0.79, "unpaired_electrons": 0}], "unpaired_electrons_tried_in_either_method": [0, 2], "starts": {"HSE06": 2, "r²SCAN": 30}, "largest_force_ev_per_angstrom": 0.03, "relaxed_positions_of_atoms_that_moved_over_0.15_angstrom": {"La5": [2.35, 5.31, 10.41], "La9": [6.97, 9.69, 1.56], "O22": [1.0, 4.95, 8.57], "O29": [0.79, 8.79, 11.65], "O30": [3.52, 8.45, 3.1], "O35": [9.37, 1.99, 4.88], "O53": [1.42, 4.99, 1.16], "O55": [9.74, 2.04, 8.1], "O60": [7.68, 7.7, 0.1], "O62": [9.76, 9.65, 0.33], "O68": [9.49, 3.27, 10.45], "O69": [6.79, 7.37, 10.7], "O71": [10.46, 7.59, 10.74], "O73": [5.21, 8.97, -0.08], "O76": [1.57, 7.45, 9.49], "O78": [3.13, 7.78, 11.55], "O85": [8.53, 11.43, 1.79], "O87": [4.52, 7.13, 9.63], "O89": [0.91, 2.35, 7.93], "Si92": [10.8, 8.36, 0.36], "Si98": [2.0, 8.48, 10.61], "Si105": [4.91, 7.7, 11.16], "O111": [11.05, 10.8, 2.36]}}, {"charge": "−1", "unpaired_electrons": 1, "carriers": "on or beside the defect", "formation_energy_in_hse06_ev": 3.31, "formation_energy_in_r2scan_ev": 2.09, "correction_included_in_hse06_ev": 0.02, "bonds_of_the_added_O": "Si at 1.58, La at 2.24 Å", "O_atoms_that_moved_over_1.2_angstrom_and_may_have_moved_the_defect": 3, "atoms_with_most_spin": [{"atom": "O60", "spin": 0.87, "from_the_added_atom_angstrom": 4.7, "bonds": "La at 2.45, La at 2.61, La at 2.63 Å"}], "other_minima": [{"uncorrected_energy_over_this_in_hse06_ev": 0.06, "unpaired_electrons": 1}], "unpaired_electrons_tried_in_either_method": [1], "starts": {"HSE06": 2, "r²SCAN": 30}, "largest_force_ev_per_angstrom": 0.037, "relaxed_positions_of_atoms_that_moved_over_0.15_angstrom": {"La2": [5.25, 6.67, 4.14], "La9": [7.15, 9.51, 1.66], "La11": [8.13, 9.09, 9.48], "La14": [8.82, 5.79, 10.69], "La17": [9.57, 6.32, 2.96], "O23": [4.88, 6.1, 0.34], "O33": [8.54, 8.67, 3.45], "O35": [9.43, 2.13, 4.93], "O38": [4.95, 3.91, 1.78], "O43": [11.01, 7.8, 1.69], "O47": [8.74, 4.68, 4.47], "O49": [8.55, 2.89, 2.5], "O51": [6.2, 8.61, 8.15], "O52": [4.31, 7.63, 6.71], "O54": [5.78, 9.39, 3.74], "O55": [9.65, 2.07, 8.1], "O56": [4.48, 10.6, 1.87], "O60": [8.3, 7.24, 1.08], "O61": [6.92, 4.56, 11.64], "O62": [9.49, 9.7, 0.48], "O65": [8.07, 10.11, 5.63], "O68": [9.46, 3.29, 10.46], "O69": [6.91, 7.18, 10.41], "O73": [5.38, 8.79, -0.11], "O86": [6.61, 5.93, 2.32], "O87": [4.4, 7.29, 9.53], "O90": [9.6, 7.84, 5.61], "Si96": [8.29, 8.59, 5.06], "Si103": [5.2, 7.31, 8.05], "Si104": [5.92, 5.09, 1.14], "Si105": [5.41, 7.57, 10.85], "O111": [10.99, 10.91, 2.35]}}, {"charge": "−2", "unpaired_electrons": 0, "lowest_of_the_charges_tried_at_fermi_levels": "above 2.27 eV", "formation_energy_in_hse06_ev": 5.17, "formation_energy_in_r2scan_ev": 3.19, "correction_included_in_hse06_ev": 0.27, "bonds_of_the_added_O": "Si at 1.58, La at 2.22 Å", "O_atoms_that_moved_over_1.2_angstrom_and_may_have_moved_the_defect": 3, "other_minima": [{"uncorrected_energy_over_this_in_hse06_ev": 0.06, "unpaired_electrons": 0}], "unpaired_electrons_tried_in_either_method": [0], "starts": {"HSE06": 3, "r²SCAN": 16}, "largest_force_ev_per_angstrom": 0.019, "relaxed_positions_of_atoms_that_moved_over_0.15_angstrom": {"La2": [5.19, 6.68, 4.22], "La8": [7.78, 1.86, 0.72], "La9": [7.32, 8.98, 1.54], "La11": [8.13, 9.2, 9.36], "La14": [8.82, 5.94, 10.91], "La15": [5.63, 9.84, 6.08], "La17": [9.74, 6.37, 2.96], "O23": [4.77, 6.03, 0.1], "O24": [7.45, 1.89, 9.69], "O29": [0.44, 9.26, 11.18], "O30": [3.46, 8.47, 3.46], "O33": [8.69, 8.63, 3.53], "O34": [1.65, 0.86, 11.65], "O35": [9.43, 2.25, 5.01], "O38": [4.82, 3.92, 1.74], "O39": [0.75, 8.3, 4.07], "O40": [6.08, 4.97, 5.49], "O43": [11.19, 7.83, 1.62], "O47": [8.68, 4.77, 4.41], "O48": [3.05, 2.15, 1.67], "O49": [8.57, 2.84, 2.53], "O51": [6.24, 8.69, 8.05], "O52": [4.33, 7.64, 6.69], "O54": [5.77, 9.43, 3.56], "O55": [9.74, 2.09, 8.22], "O56": [4.09, 10.72, 1.89], "O57": [3.9, 3.68, 10.9], "O58": [3.19, 5.72, 3.76], "O60": [8.54, 7.09, 1.2], "O61": [6.86, 4.62, 11.69], "O62": [9.54, 9.6, 0.34], "O64": [1.08, 11.0, 5.21], "O65": [8.07, 10.15, 5.6], "O66": [6.87, 11.17, 10.81], "O68": [9.42, 3.34, 10.54], "O69": [6.89, 7.61, 10.69], "O70": [3.66, 10.78, 4.51], "O71": [10.44, 7.67, 10.63], "O73": [5.05, 8.81, 0.16], "O74": [7.74, 11.51, 8.42], "O85": [8.34, 11.34, 1.76], "O86": [6.21, 6.11, 2.26], "O87": [4.42, 7.55, 9.5], "O88": [10.44, 4.92, 1.19], "O90": [9.58, 7.9, 5.82], "Si92": [10.77, 8.47, 0.22], "Si94": [9.83, 11.07, 1.15], "Si96": [8.32, 8.6, 5.12], "Si101": [8.48, 3.21, 4.08], "Si103": [5.22, 7.4, 8.05], "Si104": [5.75, 5.13, 1.09], "Si105": [5.28, 7.71, 10.9], "Si107": [8.72, 2.88, 9.16], "O111": [10.91, 10.86, 2.29]}}]}